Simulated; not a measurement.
{"material": "amorphous SiO₂/largely crystalline HfO₂ with an oxide layer of 75% V and 25% Sn", "family": "dipole layers between amorphous silica and largely crystalline hafnia", "design": {"dopant": "Sn", "codopant": "V", "share": 75}, "added_cations_1e14_per_cm2": {"Sn": 1.81, "V": 5.44}, "method": "Learned potentials made this structure. NEP89 quenched the two films, and PET-MAD relaxed them, and then, with every mass set to 25 u, melted the middle of the stack at 5000 K, held it at 3200 K for 4.5 ps, cooled it to 1400 K in 9 ps and then to 100 K, and relaxed it. r²SCAN at 500 eV (PAW, Γ point, dipole correction) then relaxed it for up to 12 steps, towards 0.12 eV/Å. Atoms tagged 0 stayed where the potentials put them, and those tagged 2 moved as one body. The undoped stacks' and crystalline oxides' values were calculated beforehand in the DFT code, with the same PAW files. A threshold shift is the vacuum step of a blank, which is the same stack with a layer of HfO₂, less this stack's.", "check_against_measurements": "This method missed its check: for six elements, differences between mean shifts were 0.32 V off, where 0.25 was allowed and predicting no change gives 0.44. That supports a large change's direction, and not its size. The other quantities are unchecked. No measured shift was compared for Sn. No measured shift was compared for V.", "limits": "There is no silicon channel, gate metal or fixed charge, and the layer was put at the interface by hand. The potentials have no explicit long-range electrostatics. PET-MAD's energies favour large dipoles more than r²SCAN's do, so it probably exaggerates differences between layers. The slab's free faces can set its gap. The melt's height is fixed by an assumed volume for each oxide, which the added thickness mostly repeats.", "note": "This is one small glass. Its step scatters from glass to glass by 0.6 to 1.2 V, depending on the layer, so only the mean of many is a prediction. A state's shares are as the DFT code divides it among the atoms, and another division would give other shares.", "zero_of_the_shifts": "The blank only adds HfO₂ to HfO₂, which should shift nothing, yet its vacuum step lies 0.26 ± 0.05 V from that of the stack with no layer, for an unknown cause. So the zero of these shifts is unsure by about that much, and those from the blank were mostly more negative than the measured ones. This layer's mean shift is negative from the blank and positive from the stack with no layer, so the calculation doesn't show which way it moves a threshold.", "threshold_shift_of_all_cells_V": {"mean": -0.144, "standard_error": 0.078, "cells": 119, "mean_from_the_stack_with_no_layer": 0.134}, "r2SCAN": {"vacuum_step_hafnia_less_silica_eV": -2.543, "slab_gap_eV": 1.858, "highest_filled_state_shares": {"O": 0.97, "Si": 0.03, "Hf": 0.0, "V": 0.0, "Sn": 0.0}, "lowest_empty_state_shares": {"O": 0.25, "Si": 0.0, "Hf": 0.03, "V": 0.71, "Sn": 0.0}, "threshold_shift_V": 0.95, "largest_force_left_eV_per_angstrom": 0.091, "dopants": {"Sn": {"effective_coordination_number": 4.4, "oxygen_bond_angstrom": 1.967, "share_of_its_oxygens_on_Si": 0.33, "share_of_its_oxygens_on_Hf": 0.22}, "V": {"effective_coordination_number": 3.96, "oxygen_bond_angstrom": 1.728, "share_of_its_oxygens_on_Si": 0.05, "share_of_its_oxygens_on_Hf": 0.55}}, "Si_O_Si_bridges": 46, "oxygens_on_one_Si": 4, "O_O_bonds": 0}, "structure_from_the_learned_potentials": {"cell_angstrom": [10.5, 10.5, 30.0], "elements": "O O O Si O Si O Si O O O Si Si O Si O Si O O Si O O O Si Si O O O Si Si O Si O Si O Si O Si O Si O O Si O Si O O O O Si O O O O O O O O O O Si O Si O Si O O O O O Si O O O O O Hf O Hf Hf Hf Hf O O O O Hf O O Hf O O Hf O O Hf O O Hf O O O Hf O O O O Hf O Hf Hf O O O Hf O Hf O Hf O Hf O O Hf O O O O O O O O O O Hf Hf O Hf O Hf O O Hf O O O V O V O O O V O Sn O O O Sn O O O V V O O O O V O O", "tags": "000101100101110000010110110111000110101010011011010010101100001101010001111121112211212122222212221121112121221222111212111222212112112122122112111111111111111111111111111", "positions_angstrom": [[5.747, 2.725, 7.678], [1.735, 3.892, 5.71], [0.318, 4.396, 7.856], [6.325, 3.013, 9.149], [6.294, 5.914, 7.538], [4.81, 3.606, 11.515], [1.339, 3.905, 10.324], [0.259, 4.372, 6.229], [9.318, 0.576, 5.448], [9.438, 7.328, 12.003], [5.131, 6.697, 5.442], [9.552, 8.731, 11.206], [0.526, 4.966, 9.39], [0.81, 1.885, 11.948], [8.843, 1.992, 6.108], [10.344, 5.91, 5.825], [7.461, 5.685, 8.64], [9.013, 8.357, 6.088], [1.593, 8.544, 7.812], [6.702, 8.064, 10.574], [6.5, 4.325, 5.487], [5.564, 8.931, 9.845], [9.934, 10.037, 12.118], [5.953, 2.95, 6.089], [1.5, 7.956, 9.316], [6.14, 7.521, 12.001], [3.918, 0.04, 8.675], [9.661, 5.307, 10.248], [9.155, 5.735, 11.759], [4.179, 8.946, 9.036], [9.634, 3.344, 5.618], [9.035, 6.769, 6.29], [1.346, 0.962, 8.48], [1.84, 3.137, 11.68], [5.986, 2.755, 12.258], [6.416, 5.857, 5.909], [0.239, 8.577, 10.106], [2.049, 9.017, 6.329], [6.83, 1.74, 10.036], [10.226, 0.905, 8.511], [7.059, 6.688, 9.808], [4.352, 7.884, 7.781], [3.193, 3.701, 6.438], [1.379, 6.344, 9.277], [6.238, 5.984, 12.562], [0.735, 9.336, 5.472], [2.933, 8.407, 9.952], [4.915, 5.096, 12.158], [9.304, 1.963, 7.677], [7.008, 1.637, 11.673], [8.743, 6.346, 7.862], [9.842, 10.011, 7.784], [3.889, 9.953, 19.36], [4.4, 3.028, 5.524], [8.057, 8.966, 10.599], [3.531, 5.275, 6.919], [5.147, 3.766, 9.941], [3.416, 2.767, 11.496], [7.236, 1.981, 5.773], [2.794, 10.474, 6.437], [9.833, 9.723, 6.184], [7.792, 6.409, 5.334], [9.934, 1.094, 11.606], [8.575, 1.857, 12.086], [3.943, 6.858, 6.545], [9.761, 1.009, 10.013], [7.516, 4.09, 8.957], [7.595, 5.327, 11.932], [2.828, 7.73, 5.731], [3.059, 2.506, 7.56], [2.815, 0.906, 7.789], [9.995, 2.878, 14.851], [0.302, 0.063, 18.856], [9.165, 5.464, 20.835], [9.878, 7.648, 15.676], [2.692, 10.068, 17.077], [0.415, 5.582, 24.235], [4.388, 7.155, 18.719], [9.1, 3.973, 19.302], [0.418, 1.36, 20.518], [2.166, 8.246, 23.13], [7.414, 5.582, 24.235], [1.989, 3.982, 13.045], [10.468, 5.473, 18.699], [7.415, 6.835, 22.652], [5.686, 0.166, 20.842], [9.164, 8.246, 23.133], [5.629, 2.674, 21.004], [7.412, 4.111, 22.848], [5.661, 2.995, 23.137], [0.413, 9.361, 22.848], [9.162, 4.434, 24.662], [7.415, 0.33, 24.241], [7.412, 1.584, 22.66], [6.528, 0.235, 12.38], [0.414, 0.329, 24.242], [5.668, 9.683, 24.663], [2.164, 4.432, 24.665], [0.384, 6.496, 16.985], [3.782, 2.834, 19.22], [7.417, 9.363, 22.844], [5.553, 7.904, 20.987], [7.37, 6.485, 20.53], [5.471, 5.346, 20.554], [5.659, 1.627, 24.614], [7.459, 7.924, 19.208], [2.162, 6.875, 24.603], [0.302, 6.671, 20.43], [5.664, 6.878, 24.605], [3.913, 5.582, 24.233], [5.761, 3.842, 19.21], [3.91, 4.109, 22.845], [9.162, 9.681, 24.666], [9.165, 1.625, 24.614], [1.968, 9.398, 18.849], [9.29, 8.021, 20.967], [5.803, 9.216, 19.282], [2.161, 1.622, 24.616], [9.095, 9.343, 19.273], [5.661, 4.437, 24.659], [3.897, 1.172, 20.599], [2.21, 5.278, 20.49], [7.222, 1.16, 14.842], [2.162, 2.992, 23.14], [0.414, 6.834, 22.65], [3.914, 6.835, 22.65], [2.166, 9.68, 24.661], [4.867, 10.355, 14.824], [9.166, 6.876, 24.607], [7.379, 10.46, 19.053], [2.159, 7.876, 20.731], [0.414, 1.582, 22.658], [2.644, 4.8, 18.051], [2.219, 7.381, 17.451], [9.162, 2.994, 23.139], [3.872, 6.634, 20.632], [3.911, 1.583, 22.658], [5.667, 8.246, 23.131], [7.446, 5.117, 18.998], [3.916, 0.33, 24.241], [3.918, 9.362, 22.847], [9.221, 2.758, 20.941], [7.38, 1.309, 20.581], [0.414, 4.109, 22.848], [8.658, 9.337, 17.176], [9.941, 4.971, 12.891], [6.495, 10.448, 14.148], [6.384, 6.058, 14.14], [3.603, 6.287, 17.415], [5.434, 9.27, 17.276], [7.353, 2.665, 19.111], [1.498, 5.522, 15.651], [8.894, 3.531, 16.046], [4.799, 1.356, 17.174], [6.19, 5.499, 15.969], [0.769, 2.974, 19.132], [7.18, 3.768, 15.853], [9.471, 5.109, 16.167], [0.616, 4.445, 14.308], [9.282, 2.875, 17.53], [4.349, 6.574, 15.964], [7.371, 6.99, 16.6], [2.265, 3.787, 19.444], [8.3, 8.278, 15.962], [9.186, 0.238, 20.795], [7.498, 9.022, 14.582], [0.218, 7.994, 18.786], [5.113, 4.824, 17.526], [4.37, 10.426, 16.585], [2.048, 0.196, 20.639], [2.197, 2.694, 21.073]]}, "structure_after_r2SCAN": {"cell_angstrom": [10.5, 10.5, 30.0], "elements": "O O O Si O Si O Si O O O Si Si O Si O Si O O Si O O O Si Si O O O Si Si O Si O Si O Si O Si O Si O O Si O Si O O O O Si O O O O O O O O O O Si O Si O Si O O O O O Si O O O O O Hf O Hf Hf Hf Hf O O O O Hf O O Hf O O Hf O O Hf O O Hf O O O Hf O O O O Hf O Hf Hf O O O Hf O Hf O Hf O Hf O O Hf O O O O O O O O O O Hf Hf O Hf O Hf O O Hf O O O V O V O O O V O Sn O O O Sn O O O V V O O O O V O O", "tags": "000101100101110000010110110111000110101010011011010010101100001101010001111121112211212122222212221121112121221222111212111222212112112122122112111111111111111111111111111", "positions_angstrom": [[5.747, 2.725, 7.678], [1.735, 3.892, 5.71], [0.318, 4.396, 7.856], [6.321, 3.015, 9.149], [6.294, 5.914, 7.538], [4.8, 3.629, 11.512], [1.328, 3.911, 10.327], [0.259, 4.372, 6.229], [9.318, 0.576, 5.448], [9.445, 7.349, 12.006], [5.131, 6.697, 5.442], [9.554, 8.746, 11.199], [0.509, 4.971, 9.392], [0.781, 1.913, 11.973], [8.843, 1.992, 6.108], [10.344, 5.91, 5.825], [7.461, 5.685, 8.64], [9.013, 8.357, 6.088], [1.593, 8.544, 7.812], [6.703, 8.067, 10.567], [6.5, 4.325, 5.487], [5.567, 8.927, 9.833], [9.93, 10.048, 12.12], [5.953, 2.95, 6.089], [1.499, 7.961, 9.315], [6.141, 7.55, 12.006], [3.918, 0.04, 8.675], [9.653, 5.296, 10.285], [9.145, 5.758, 11.787], [4.177, 8.945, 9.029], [9.634, 3.344, 5.618], [9.035, 6.769, 6.29], [1.346, 0.962, 8.48], [1.823, 3.153, 11.685], [5.973, 2.78, 12.265], [6.416, 5.857, 5.909], [0.244, 8.599, 10.105], [2.049, 9.017, 6.329], [6.809, 1.739, 10.051], [10.226, 0.905, 8.511], [7.068, 6.678, 9.823], [4.352, 7.884, 7.781], [3.193, 3.701, 6.438], [1.356, 6.351, 9.286], [6.206, 6.018, 12.578], [0.735, 9.336, 5.472], [2.935, 8.402, 9.951], [4.901, 5.124, 12.14], [9.304, 1.963, 7.677], [6.977, 1.642, 11.687], [8.743, 6.346, 7.862], [9.842, 10.011, 7.784], [3.749, 9.918, 19.453], [4.4, 3.028, 5.524], [8.056, 8.975, 10.597], [3.531, 5.275, 6.919], [5.141, 3.769, 9.939], [3.402, 2.796, 11.516], [7.236, 1.981, 5.773], [2.794, 10.474, 6.437], [9.833, 9.723, 6.184], [7.792, 6.409, 5.334], [9.917, 1.103, 11.609], [8.545, 1.841, 12.097], [3.943, 6.858, 6.545], [9.765, 1.021, 10.016], [7.516, 4.09, 8.957], [7.585, 5.362, 11.999], [2.828, 7.73, 5.731], [3.059, 2.506, 7.56], [2.815, 0.906, 7.789], [9.96, 2.93, 14.918], [0.161, 0.052, 18.927], [9.022, 5.432, 20.911], [9.81, 7.709, 15.783], [2.575, 10.031, 17.149], [0.269, 5.522, 24.318], [4.289, 7.094, 18.802], [8.957, 3.96, 19.375], [0.276, 1.323, 20.593], [2.02, 8.187, 23.214], [7.268, 5.523, 24.318], [1.97, 4.007, 13.055], [10.344, 5.457, 18.773], [7.269, 6.775, 22.735], [5.544, 0.124, 20.939], [9.018, 8.186, 23.216], [5.494, 2.631, 21.076], [7.266, 4.051, 22.93], [5.515, 2.935, 23.22], [0.267, 9.301, 22.931], [9.016, 4.375, 24.746], [7.269, 0.27, 24.324], [7.266, 1.524, 22.743], [6.462, 0.259, 12.422], [0.268, 0.27, 24.325], [5.523, 9.623, 24.746], [2.018, 4.373, 24.748], [0.272, 6.497, 17.054], [3.645, 2.794, 19.311], [7.271, 9.304, 22.927], [5.409, 7.854, 21.073], [7.213, 6.449, 20.606], [5.312, 5.295, 20.614], [5.513, 1.567, 24.697], [7.319, 7.89, 19.292], [2.016, 6.815, 24.686], [0.152, 6.647, 20.502], [5.518, 6.818, 24.688], [3.767, 5.523, 24.316], [5.621, 3.808, 19.255], [3.764, 4.05, 22.928], [9.016, 9.622, 24.749], [9.02, 1.565, 24.697], [1.828, 9.384, 18.902], [9.146, 7.983, 21.046], [5.661, 9.183, 19.371], [2.015, 1.563, 24.699], [8.954, 9.32, 19.351], [5.515, 4.377, 24.742], [3.759, 1.128, 20.684], [2.071, 5.22, 20.593], [7.125, 1.185, 14.88], [2.016, 2.932, 23.223], [0.268, 6.774, 22.733], [3.768, 6.775, 22.733], [2.02, 9.621, 24.744], [4.797, 10.334, 14.898], [9.02, 6.816, 24.69], [7.226, 10.428, 19.148], [2.02, 7.819, 20.818], [0.268, 1.523, 22.741], [2.556, 4.779, 18.144], [2.116, 7.355, 17.578], [9.016, 2.935, 23.222], [3.728, 6.586, 20.718], [3.765, 1.524, 22.741], [5.521, 8.187, 23.214], [7.303, 5.091, 19.079], [3.77, 0.27, 24.324], [3.772, 9.303, 22.93], [9.084, 2.723, 21.011], [7.234, 1.279, 20.658], [0.268, 4.05, 22.931], [8.505, 9.366, 17.26], [9.909, 5.033, 12.967], [6.413, 10.464, 14.188], [6.253, 6.108, 14.17], [3.495, 6.263, 17.489], [5.299, 9.22, 17.363], [7.215, 2.636, 19.181], [1.409, 5.525, 15.728], [8.807, 3.584, 16.065], [4.684, 1.302, 17.264], [6.098, 5.537, 16.0], [0.639, 2.953, 19.204], [7.099, 3.821, 15.807], [9.365, 5.16, 16.227], [0.609, 4.447, 14.328], [9.134, 2.935, 17.567], [4.247, 6.592, 16.044], [7.295, 6.996, 16.648], [2.131, 3.758, 19.526], [8.214, 8.312, 16.028], [9.047, 0.203, 20.878], [7.444, 9.055, 14.638], [0.076, 7.977, 18.861], [5.034, 4.79, 17.546], [4.26, 10.383, 16.647], [1.902, 0.154, 20.717], [2.051, 2.647, 21.15]]}, "run_times": ["melt and quench of 2 cells with the learned potential PET-MAD, 64 runs (171 atoms): 2,137 to 6,844 s each on 4 vCPUs (AMD EPYC, Intel Xeon).", "r²SCAN relaxation, 128 runs (171 atoms): 112 to 1,856 s each on 16 vCPUs (AMD EPYC, Intel Xeon).", "HSE06 single point, 4 runs (171 atoms): 634 to 1,281 s each on 16 vCPUs (AMD EPYC, Intel Xeon)."]}